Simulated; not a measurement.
{"formula": "La2FePd3As4", "space_group": "P-4m2", "property": "magnetic moments under pressure", "method": {"name": "r²SCAN, from cells of slightly less and more volume with the shape and atoms relaxed, at 0 K", "program": "dft", "known_error": "In our tests of r²SCAN on three strongly magnetic metals, the net moment's fall with pressure was within 12% of the measured one in two of them, but three times too small in YFe₂, and in 29 crystals whose d ln m/d ln V was 1 or more, another meta-GGA found no magnetic order in half, and typically differed by a factor of two in the rest."}, "notes": ["The remaining notes are on the crystal's structure and ground state.", "r²SCAN puts the magnetic metals Cr, Fe and Co too low in energy beside many of their compounds, so one that has been made can seem unstable, most of all where that element is among its competing phases.", "r²SCAN can give a metal moments that are too large, or that the real one lacks, and can choose the wrong order."], "caution": "Some of these results are doubtful; see the notes after them.", "values": {"log_moment_slope_with_log_volume": 0.74, "hydrostatic_bulk_modulus_GPa": 109}, "structure": {"cell": {"a": 4.417, "c": 9.976}, "sites": [["La", "2g", 0, 0.5, 0.255], ["Fe", "1a", 0, 0, 0], ["Pd", "1b", 0.5, 0.5, 0], ["Pd", "2g", 0, 0.5, 0.621], ["As", "1c", 0.5, 0.5, 0.5], ["As", "1d", 0, 0, 0.5], ["As", "2g", 0, 0.5, 0.8731]], "relaxed_in": "r²SCAN", "starting_structure": "a calculated one from the Alexandria database"}, "ground_state": {"method": "r²SCAN", "program": "dft", "energy_above_hull_meV_per_atom": 47, "magnetic_order": "antiferromagnetic"}, "notes_on_the_results": {"notes": ["With 2% less and more volume (steps of 0.02 in ln V), and the shape and atoms relaxed, in the same magnetic order, the pressure changes by +2.29 and −2.08 GPa, which is a bulk modulus of 109 GPa. Each 1% of volume changes a by 0.36% and c by 0.27%.", "The integral of the spin density's size, which is 0.34 μB per atom, changes by −1.55% when squeezed and by +1.42% when stretched, so d ln m/d ln V is 0.74.", "Its elastic constants didn't settle whether the structure is mechanically stable, and these results are for it with its symmetry kept."]}, "run_times": {"this_property": ["r²SCAN relaxation in a fixed cell, 5 runs (20 atoms, 243 k-points, spin-polarised): from 48 s (2 steps) to 3.8 min (4 steps) on 16 vCPUs, summing to 14 min."]}}